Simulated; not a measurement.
{"formula": "Ca2Pd3Ge2", "space_group": "C2/m", "property": "electric field gradients and quadrupole couplings", "method": {"name": "r²SCAN", "program": "our DFT code", "known_error": "In our tests on 74 crystals, 83 quadrupole couplings of various elements lay typically 10% from the measured ones, and within 25% four times in five, though small ones can be far off."}, "notes": ["The gradients are for atoms at rest. Vzz is the tensor's principal value of largest size. A coupling is the size of eQVzz/h, for the isotope's tabulated quadrupole moment Q (Stone, IAEA, INDC(NDS)-0833, 2021). A site's number counts its element's sites in the structure's order."], "caution": "Some of these results are doubtful; see the notes after them.", "values": {"sites": {"Ca": {"Vzz_1e21_V_per_m2": 1.8, "asymmetry": 0.66, "Vzz_axis": "at 73° to its shortest bond (to Ge)", "isotope": "43Ca", "quadrupole_coupling_size_MHz": 1.78, "highest_NQR_line_MHz": 0.364}, "Pd1": {"Vzz_1e21_V_per_m2": -10.8, "asymmetry": 0.43, "isotope": "105Pd", "quadrupole_coupling_size_MHz": 172, "highest_NQR_line_MHz": 50.0}, "Pd2": {"Vzz_1e21_V_per_m2": -6.07, "asymmetry": 0.67, "isotope": "105Pd", "quadrupole_coupling_size_MHz": 96.8, "highest_NQR_line_MHz": 27.1}, "Ge": {"Vzz_1e21_V_per_m2": -4.26, "asymmetry": 0.14, "isotope": "73Ge", "quadrupole_coupling_size_MHz": 20.2, "highest_NQR_line_MHz": 3.36}}}, "structure": {"cell": {"a": 10.741, "b": 3.922, "c": 7.097, "beta": 113.45}, "sites": [["Ca", "4i", 0.3745, 0, 0.2345], ["Pd", "2a", 0, 0, 0], ["Pd", "4i", 0.1399, 0, 0.4287], ["Ge", "4i", 0.3465, 0, 0.7775]], "relaxed_in": "r²SCAN", "starting_structure": "a calculated one from the Alexandria database"}, "ground_state": {"method": "r²SCAN", "program": "our DFT code", "energy_above_hull_meV_per_atom": 63, "magnetic_order": "none"}, "notes_on_the_results": {"notes": ["The gradient at Pd1 and Pd2 is what is left of large parts that cancel. In our repeats of gradients over 0.3 × 10²¹ V/m² that passed our other checks, our DFT code's and VASP's sizes differed by over a quarter at 3 of 36 sites of Pd and 12 of 55 of Pt.", "At Pd1, Pd2 and Ge, a coarser mesh of k-points may change the gradient by up to a quarter, or by 0.04 × 10²¹ V/m² where it is small."]}, "run_times": {"this_property": ["Our DFT code, r²SCAN single point with electric field gradients, 2 runs (7 atoms): 18 s (1,470 k-points) and 31 s (2,916 k-points) on 16 vCPUs (AMD EPYC)."]}}